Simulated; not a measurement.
{"formula": "PaCo2Ni", "space_group": "P4/mmm", "property": "optical response and colour of a metal", "method": {"name": "r²SCAN", "program": "dft", "known_error": "In our tests on 21 metals, its reflectance near 633 nm missed the measured one by 4 percentage points in the median, but by 19 to 28 in copper, TiN and AuAl₂, and in an earlier test by 38 in VN."}, "notes": ["The spectrum is that of independent particles, without local fields or spin–orbit coupling. The free electrons' damping isn't calculated, but taken as 0.1 eV. The transitions between bands are smeared by 0.1 eV, and their lifetimes, which would smooth peaks and dips, are left out.", "A reflectance is a flat surface's at normal incidence, and the colour is that of its mirror reflection in daylight. They and ε are means over polarisations. The film is free-standing and has that mean ε, and the sunlight is AM1.5G. The sphere is far smaller than the wavelength, and a value for a range is a mean over photon energy.", "These are the figures of the magnetic order that is given, and can change much with that order. The plasma energy and colour can be far off if the moments are false. Correlation, which makes the electrons of a narrow f band heavier, is left out, so the real plasma energies are probably lower. r²SCAN misplaces the f levels of Pa, so the transitions from or to them are unreliable.", "The lowest plasmon is taken as the first energy at which ε₁ rises through zero with an ε₂ under 2, or under 5 if that zero is sharp. The strongest peak of energy loss can lie far higher. Over 8 eV ε₁ often grazes zero, so the plasmon can be many eV wide, and another zero could have counted. Its energy hasn't been tested against measurement.", "The remaining notes are on the crystal's structure and ground state.", "Few compounds of Pa have been made, so a missing competing phase is likelier than usual.", "r²SCAN puts the magnetic metals Cr, Fe and Co too low in energy beside many of their compounds, so one that has been made can seem unstable, most of all where that element is among its competing phases.", "DFT can miss strong correlation in the 5f bands of protactinium, so the real states at the Fermi level may be quite different.", "r²SCAN can give a metal moments that are too large, or that the real one lacks, and can choose the wrong order."], "values": {"unscreened_plasma_energy_of_free_electrons_eV": 4.19, "least_unscreened_plasma_energy_over_polarisations_eV": 4.07, "polarisation_of_plasmon_and_onset": "none, as they are those of the mean ε", "lowest_plasmon_eV": 12.28, "interband_onset_eV": null, "reflectance_percent": {"450 nm": 57, "550 nm": 53, "633 nm": 51, "650 nm": 51}, "permittivity_at_633_nm": {"ε1": 22, "ε2": 21}, "interband_ε2": {"0.5 eV": 18, "0.75 eV": 19, "1 eV": 14, "1.25 eV": 16, "1.5 eV": 19, "2 eV": 21, "3 eV": 32, "5 eV": 13}, "colour_CIELAB": {"L*": 78, "a*": 0, "b*": -3, "C*": 3}, "sunlight_absorbed_by_an_opaque_piece_percent": 48, "daylight_through_a_10_nm_film_percent": 16, "width_of_hyperbolic_range_eV": 0.0, "absorption_of_a_small_sphere_in_water_um2_per_um3": {"400 to 700 nm": 5.8, "700 to 1350 nm": 3.3}, "mean_interband_ε2_from_800_to_2500_nm": 17}, "structure": {"cell": {"a": 3.846, "c": 3.681}, "sites": [["Pa", "1a", 0, 0, 0], ["Co", "2e", 0, 0.5, 0.5], ["Ni", "1c", 0.5, 0.5, 0]], "relaxed_in": "r²SCAN", "starting_structure": "a calculated one from the Open Quantum Materials Database"}, "ground_state": {"method": "r²SCAN", "program": "dft", "energy_above_hull_meV_per_atom": 39, "magnetic_order": "ferrimagnetic"}, "notes_on_the_results": {"notes": ["The free electrons' plasma energy is 4.19 eV (4.2 across c and 4.1 along c). The mean ε₁ first rises through zero at 0.79 eV, but with an ε₂ of 21 that is too damped to count as a plasmon. The lowest zero that is sharp, or has little loss, is the plasmon at 12.28 eV.", "Up to 8 eV, the mean ε₂ of the transitions between bands has local peaks of 21 at 0.6 eV and 34 at 3.4 eV. It is already over 1 at 0.3 eV, the lowest energy that is looked at, so no onset is given. A clear window, in which it stays under 1 just above the plasmon, is looked for only where the plasmon lies under 5 eV.", "Between 0.5 and 5 eV, a small sphere of it in water absorbs with its most prominent peak at 0.90 eV, where its cross-section for each volume is 4.1 μm² per μm³ and ε is 3.1 + 18i for the polarisation that absorbs most. By 5 eV that cross-section has risen further, to 30. The sphere's plasmon needs ε₁ near −3.5 and a small ε₂.", "From 0.72 eV to 0.85 eV, ε₁ is negative for one polarisation and positive for another. But to count as hyperbolic it has to be larger in size than ε₂ in both, and no such range is 0.05 eV wide. Within that stretch it comes nearest at 0.75 eV, where ε is −4.9 + 27i across c and 3.3 + 15i along c."]}, "run_times": {"this_property": ["r²SCAN single point with independent-particle optics (4 atoms, 3,744 k-points, 45 empty bands, k·p interpolation between the k-points, spin-polarised): 16 min on 4 vCPUs (Intel Xeon)."]}}